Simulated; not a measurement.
{"formula": "CsSnCl3", "space_group": "Pm-3m", "property": "relaxed structure and ground state", "method": {"name": "r²SCAN", "program": "ABINIT 10.8.3", "in_general": "The crystal is relaxed with density functional theory in ABINIT, a plane-wave PAW code, using r²SCAN, a meta-GGA functional, with spin. DFT starts from a learned potential's guess (PET-MAD or PET-OMat) where that lies near the starting structure, and from the starting structure too where the guess goes far. A few collinear magnetic orders are tried wherever a moment survives, and the relaxation keeps the starting symmetry unless such an order lowers it. All this is at 0 K, for perfectly ordered crystals, without zero-point energy, spin–orbit coupling, a Hubbard U or long-range dispersion forces. ABINIT's PAW files are the JTH set, which was made with PBE."}, "structure": {"cell": {"a": 5.568}, "sites": [["Cs", "1a", 0, 0, 0], ["Sn", "1b", 0.5, 0.5, 0.5], ["Cl", "3c", 0, 0.5, 0.5]], "relaxed_in": "r²SCAN", "starting_structure": "a calculated one from the Materials Project", "before_relaxation": {"space_group": "Pm-3m", "cell": {"a": 5.565}, "sites": [["Cs", "1a", 0, 0, 0], ["Sn", "1b", 0.5, 0.5, 0.5], ["Cl", "3c", 0, 0.5, 0.5]]}}, "values": {"volume_Å3_per_atom": 34.52, "density_g_per_cm3": 3.44, "formation_energy_eV_per_atom": -1.635, "band_gap_eV": 1.01, "least_direct_gap_eV": 1.01, "magnetic_order": "none"}, "notes_on_the_results": {"notes": ["Relaxed CsSnCl₃: space group Pm-3m, 5 atoms in the primitive cell, 34.52 Å³ per atom, 3.44 g/cm³", "Neighbours: Cs has 12 Cl at 3.94 Å [CsCl₁₂ cuboctahedron]. Sn has 6 Cl at 2.78 Å [SnCl₆ octahedron]. Cl has 2 Sn at 2.78 Å (180° apart) and 4 Cs at 3.94 Å.", "Formation energy: −1.635 eV per atom, from bcc Cs (space group Im-3m), grey Sn (space group Fd-3m) and Cl₂ molecules.", "Magnetism: no moments survive from a start with parallel spins.", "Band gap (r²SCAN): 1.01 eV, direct, at R."]}, "run_times": {"this_calculation": ["ABINIT, r²SCAN single point (5 atoms, 32 k-points, spin-polarised, light settings): 88 s on 16 vCPUs (AMD EPYC).", "The learned potential PET-OMat, finite-difference Hessian to precondition DFT's relaxation, 2 runs (5 atoms): 7 to 12 s each on 4 vCPUs (AMD EPYC).", "ABINIT, r²SCAN relaxation, 2 runs (5 atoms, 3 steps): 2.2 min (54 k-points) and 2.9 min (108 k-points) on 16 vCPUs (AMD EPYC).", "ABINIT, r²SCAN single point with band energies (5 atoms, 54 k-points, bands at 48 k-points): 95 s on 16 vCPUs (AMD EPYC).", "Together these used 2.2 vCPU-hours."]}}